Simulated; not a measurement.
{"formula": "Ba3SrPo4", "space_group": "Cmmm", "property": "effective masses", "method": {"name": "r²SCAN+rVV10 without spin–orbit coupling or phonons, as the bare bands' conductivity masses, averaged over each edge's carriers at 300 K", "program": "The DFT code and BoltzTraP2 26.3.1", "known_error": "Without spin–orbit coupling, masses in compounds of Tl, Pb, Bi, Po or At can be far off, and in our tests on two lead chalcogenides were about four times the measured ones or more."}, "notes": ["A carrier's mass is the harmonic mean over directions.", "The distance to the next band is the least at one k-point, among the states within 0.1 eV of the edge.", "Spin–orbit coupling on its heavy atoms can change the masses markedly.", "Coordinates of k are in the reciprocal axes of the conventional cell.", "The remaining notes are on the crystal's structure and ground state.", "Nearly all the compounds of Po from which the hull is built are copies of like elements' compounds, so a missing competing phase is likelier than usual.", "Without spin–orbit coupling, the gap in r²SCAN+rVV10 of a compound of Pb, Bi or Po can be far wider than the real one, as it is in PbTe and Bi₂Te₃.", "With spin–orbit coupling a gap in r²SCAN+rVV10 is usually too narrow, so it needn't be nearer the real one than the gap without."], "structure": {"cell": {"a": 9.995, "b": 14.135, "c": 4.997}, "sites": [["Ba", "2a", 0, 0, 0], ["Ba", "4f", 0.25, 0.25, 0.5], ["Sr", "2b", 0.5, 0, 0], ["Po", "4h", 0.2582, 0, 0.5], ["Po", "4i", 0, 0.2541, 0]], "relaxed_in": "r²SCAN+rVV10", "starting_structure": "a guess, made by putting other elements into another crystal's structure, with its cell estimated from like compounds, by learned potentials and a fit to DFT's volumes"}, "values": {"electron_mass_mₑ": 0.38, "electron_masses_by_direction_mₑ": {"along b": 0.37, "along a": 0.38, "along c": 0.38}, "electron_density_of_states_mass_mₑ": 0.82, "effective_density_of_conduction_states_at_300_K_per_cm3": 1.9e+19, "conduction_bottom_at": "zone-boundary point k = (0, 1, 0.5)", "distance_to_the_next_conduction_band_eV": 0.01, "hole_mass_mₑ": 0.59, "hole_masses_by_direction_mₑ": {"along c": 0.58, "along b": 0.59, "along a": 0.6}, "hole_density_of_states_mass_mₑ": 1.2, "effective_density_of_valence_states_at_300_K_per_cm3": 3.4e+19, "valence_top_at": "Γ", "distance_to_the_next_valence_band_eV": 0.0}, "ground_state": {"method": "r²SCAN+rVV10", "program": "dft", "energy_above_hull_meV_per_atom": 8, "magnetic_order": "none"}, "notes_on_the_results": {"notes": ["The conduction band comes within 0.02 eV of its bottom at Γ too.", "Two bands meet at the valence top, to within 5 meV."]}, "run_times": {"this_property": ["r²SCAN+rVV10 single point with band energies (8 atoms, 32 k-points, bands at 33 k-points): 31 s on 4 vCPUs (Intel Xeon).", "r²SCAN+rVV10 single point with band energies, 5 runs (8 atoms, 32 k-points): from 42 s (bands at 320 k-points) to 73 s (bands at 251 k-points) on 16 vCPUs (Intel Xeon), summing to 4.4 min.", "BoltzTraP2, band interpolation and Boltzmann transport (8 atoms, 6 bands, 676 irreducible k-points): 13 s on 4 vCPUs (Intel Xeon).", "Together these used 73 vCPU-minutes."]}}